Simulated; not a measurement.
{"series": "Loss of OiPr from In(OiPr)2Z as a radical, in the gas", "what_changes": "the ligand Z, which stays", "about": "These values are gathered from the members' own records, and the series may have further members that aren't given here. A pair of members is compared in the methods that have both. The methods disagree on it if two put it in opposite orders, each by more than any stated margin, and it's otherwise too close to tell if one is within that margin. Signs are counted likewise. A percentage is null where the mean size is within the margin. Agreement between methods doesn't show that they're right.", "quantities": [{"quantity": "the reaction's enthalpy at 298 K, in kJ/mol", "methods_and_checks": ["Single points, in Gaussian bases, on PBE0-D3(BJ) structures, with shared vibrational and spin–orbit terms. CCSD(T) is in a triple-zeta basis, with MP2's correction to quadruple zeta. A member may never have been made. The check that follows covers only the members that are marked as within it. On 36 measured main-group bond enthalpies (nearly all to H, halogens or alkyls, and none of them to Ga or In), ωB97M-V is off by a mean of 10 kJ/mol (3.1%), and passes the marks that were set beforehand."], "members": [{"member": "InCl(OiPr)2 (Z = Cl)", "ωB97M-V": 296.4, "PBE0-D3(BJ)": 274.3, "r²SCAN-D4": 269.9, "ωB97M(2)": 305.0, "CCSD(T)": 306.6}, {"member": "In(NMe2)(OiPr)2 (Z = NMe2, dimethylamido)", "ωB97M-V": 306.0, "PBE0-D3(BJ)": 278.0, "r²SCAN-D4": 264.7, "ωB97M(2)": 312.5, "CCSD(T)": 312.4}, {"member": "In(OiPr)3 (Z = OiPr, isopropoxo)", "ωB97M-V": 305.3, "PBE0-D3(BJ)": 280.5, "r²SCAN-D4": 275.1, "ωB97M(2)": 313.7, "CCSD(T)": 316.3}], "agreement": {"margin": 4.0, "all methods": {"on_each_member's_sign": {"agree": 3, "disagree": 0}, "on_each_pair's_order": {"agree": 1, "disagree": 1, "too_close_to_tell": 1}}, "PBE0-D3(BJ) against ωB97M-V": {"on_each_member's_sign": {"agree": 3, "disagree": 0}, "on_each_pair's_order": {"agree": 1, "disagree": 0, "too_close_to_tell": 2}, "mean_difference": -25.0, "mean_absolute_difference_as_percent_of_the_mean_size": 8.3, "mean_absolute_difference_in_changes_between_members_as_percent_of_their_mean_size": 61.5}, "r²SCAN-D4 against ωB97M-V": {"on_each_member's_sign": {"agree": 3, "disagree": 0}, "on_each_pair's_order": {"agree": 1, "disagree": 1, "too_close_to_tell": 1}, "mean_difference": -32.7, "mean_absolute_difference_as_percent_of_the_mean_size": 10.8, "mean_absolute_difference_in_changes_between_members_as_percent_of_their_mean_size": 154.2}, "ωB97M(2) against ωB97M-V": {"on_each_member's_sign": {"agree": 3, "disagree": 0}, "on_each_pair's_order": {"agree": 2, "disagree": 0, "too_close_to_tell": 1}, "mean_difference": 7.83, "mean_absolute_difference_as_percent_of_the_mean_size": 2.6, "mean_absolute_difference_in_changes_between_members_as_percent_of_their_mean_size": 21.9}, "CCSD(T) against ωB97M-V": {"on_each_member's_sign": {"agree": 3, "disagree": 0}, "on_each_pair's_order": {"agree": 2, "disagree": 0, "too_close_to_tell": 1}, "mean_difference": 9.2, "mean_absolute_difference_as_percent_of_the_mean_size": 3.0, "mean_absolute_difference_in_changes_between_members_as_percent_of_their_mean_size": 47.9}}}, {"quantity": "the length of the bond that breaks, in Å", "methods_and_checks": ["Relaxed in PBE0-D3(BJ), in the DFT code. On 33 measured gas-phase bond lengths, PBE0-D3(BJ) is off by a mean of 0.009 Å (0.5%), and passes the marks that were set beforehand."], "members": [{"member": "InCl(OiPr)2 (Z = Cl)", "PBE0-D3(BJ)": 1.976}, {"member": "In(NMe2)(OiPr)2 (Z = NMe2, dimethylamido)", "PBE0-D3(BJ)": 1.989}, {"member": "In(OiPr)3 (Z = OiPr, isopropoxo)", "PBE0-D3(BJ)": 1.983}]}]}